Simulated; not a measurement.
{"formula": "Ag2CuSiS4", "space_group": "I-4", "property": "Bader charges", "method": {"name": "r²SCAN, with Bader's analysis of the density", "program": "our DFT code", "known_error": "In our tests on over 100 crystals, our DFT code's and VASP's mean charges of an element differed by 0.01 e in the median, and by about 0.3 e at most, in perchlorates, where our DFT code's match a calculation with all the electrons."}, "notes": ["A Bader charge is not an oxidation state: in a salt it's usually smaller, and in an alloy it also counts how the atoms share the space.", "Our own script averages the atoms' charges, and gives any maximum of the density on a bond between two like atoms of a non-metal or metalloid to those atoms.", "Electrons between the atoms, as in an electride, count as an atom's unless the density has a maximum there."], "caution": "The crystal's structure or ground state is in some doubt; see the notes after the results.", "structure": {"cell": {"a": 5.592, "c": 10.31}, "sites": [["Ag", "2a", 0, 0, 0], ["Ag", "2c", 0, 0.5, 0.25], ["Cu", "2b", 0, 0, 0.5], ["Si", "2d", 0, 0.5, 0.75], ["S", "8g", 0.201, 0.2626, 0.6296]], "relaxed_in": "r²SCAN", "starting_structure": "a calculated one from the Alexandria database"}, "values": {"mean_charges_e": {"Ag": 0.48, "Cu": 0.64, "Si": 2.66, "S": -1.07}, "mean_basin_volumes_Å3": {"Ag": 20.9, "Cu": 13.4, "Si": 6.0, "S": 25.0}}, "ground_state": {"method": "r²SCAN", "program": "our DFT code", "energy_above_hull_meV_per_atom": 17, "magnetic_order": "ferromagnetic"}, "notes_on_the_results": {"notes": ["The remaining notes are on the crystal's structure and ground state.", "DFT often gives a metal weak moments that the real one lacks, so this one's may not be real."]}, "run_times": {"this_property": ["Our DFT code, r²SCAN single point with Bader charges (8 atoms, 600 k-points, spin-polarised): 35 s on 16 vCPUs (AMD EPYC)."]}}